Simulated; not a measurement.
{"formula": "Hf2MnCo3", "space_group": "P6_3/mmc", "property": "relaxed structure and formation energy", "method": {"name": "r²SCAN", "program": "dft", "known_error": "On magnetic metals in our tests, it missed measured formation enthalpies by 0.08 eV per atom and volumes by 2% on average. Its competing phases and elements may have used any of our builds. Put on one zero, their energies agreed within 0.13 meV per atom in nine of ten, but about one magnetic run in fifty ended in another state."}, "notes": ["A learned potential took the relaxation's first steps, and DFT finished it. No distortion of lower symmetry was looked for, except any that an order of spins or orbitals brings, so the crystal may be unstable against one.", "The values with spin–orbit coupling rest on a further run, with no atom moved and the spins started along c. All the others leave it out.", "The hull is built from a list of measured and predicted phases of these elements, in the same method. Most of those were relaxed by a learned potential and then loosely by DFT, which in a few left the potential's cell as it was.", "In our tests the cohesive energies of 22 transition metals missed by 0.4 eV per atom on average, and a compound carries its elements' errors in proportion.", "The states at the Fermi level are averaged over about 0.1 eV.", "The formation energy is relative to hcp Hf, antiferromagnetic δ-Mn (lower in r²SCAN than its usual form) and ferromagnetic fcc Co (lower in r²SCAN than its usual form).", "r²SCAN puts the magnetic metals Cr, Fe and Co too low in energy beside many of their compounds, so one that has been made can seem unstable, most of all where that element is among its competing phases. In our tests, the formation energies of CoSb, Co₂P, Zr₂Co, HfCo₂, FeGe, FeSi and Cr₃Si lay about 0.1 to 0.2 eV per atom above measured ones, but those of Pt's alloys with Cr or Fe (CrPt₃, FePt, FePt₃ and Fe₃Pt) lay about as far below.", "r²SCAN can give a metal moments that are too large, or that the real one lacks, and can choose the wrong order."], "caution": "Some of these results are doubtful; see the notes after them.", "values": {"formation_energy_eV_per_atom": -0.263, "energy_above_hull_meV_per_atom": 99, "cohesive_energy_eV_per_atom": 5.29, "band_gap_eV": 0.0, "states_at_fermi_level_per_eV_per_atom": 0.81, "unenhanced_sommerfeld_coefficient_mJ_per_K2_per_mol_of_atoms": 1.91, "density_g_per_cm3": 11.61, "volume_Å3_per_atom": 14.03, "magnetic_order": "ferromagnetic", "kind_of_order_is_decided_in_this_method": true, "net_moment_μB_per_formula_unit": 4.99, "formation_energy_with_spin_orbit_eV_per_atom": -0.269, "band_gap_with_spin_orbit_eV": 0.0, "states_at_fermi_level_with_spin_orbit_per_eV_per_atom": 0.8, "dimensions_of_bonding": 3, "is_polar": false, "nearest_neighbours_Å": {"Co–Co": 2.44, "Mn–Co": 2.45, "Hf–Co": 2.79}, "neighbours": {"Hf": "9 Co (3 at 2.79 and 6 at 2.91 Å), 3 Mn at 2.91 Å and 4 Hf (3 at 3.01 and 1 at 3.02 Å)", "Mn": "6 Co at 2.45 Å and 6 Hf at 2.91 Å [icosahedron]", "Co": "4 Co (2 at 2.44 and 2 at 2.54 Å), 2 Mn at 2.45 Å and 6 Hf (2 at 2.79 and 4 at 2.91 Å) [icosahedron]"}, "shortest_distances_of_other_pairs_Å": {"Mn–Mn": 3.91}, "lowest_mixture_of_other_formulas": [{"formula": "HfMnCo2", "space_group": "Fm-3m", "share_of_atoms": 0.667, "formation_energy_eV_per_atom": -0.338, "structure_is_by_analogy": true}, {"formula": "HfCo", "space_group": "Pm-3m", "share_of_atoms": 0.333, "formation_energy_eV_per_atom": -0.412, "structure_is_from": "the Materials Project"}], "energy_above_that_mixture_meV_per_atom": 99}, "structure": {"cell": {"a": 4.985, "c": 7.827}, "sites": [["Hf", "4f", "1/3", "2/3", 0.0574], ["Mn", "2a", 0, 0, 0], ["Co", "6h", 0.8298, 0.6596, 0.25]], "relaxed_in": "r²SCAN", "before_relaxation": {"source": "a calculated one from the Alexandria database", "space_group": "P6_3/mmc", "cell": {"a": 4.959, "c": 7.798}, "sites": [["Hf", "4f", "1/3", "2/3", 0.0612], ["Mn", "2a", 0, 0, 0], ["Co", "6h", 0.831, 0.662, 0.25]]}}, "notes_on_the_results": {"notes": ["Another structure of this formula, one from Alexandria in space group R-3m, lies 28 meV per atom below the crystal. That structure has a formation energy of −0.291 eV per atom and 14.1 Å³ per atom, and is listed with 6 atoms in its primitive cell. On its own mesh of k-points, that structure's gap is zero in r²SCAN."]}, "run_times": {"relaxation_and_ground_state": ["The learned potential PET-OMat, first guess at the structure, which DFT may not use (12 atoms): 8 s on 4 vCPUs (Intel Xeon).", "r²SCAN single point, 2 runs (12 atoms, spin-polarised): 38 s (75 k-points) and 89 s (320 k-points, light settings) on 4 vCPUs (Intel Xeon).", "r²SCAN relaxation, 3 runs (spin-polarised, 6 steps): from 35 s (12 atoms, 320 k-points) to 77 s (24 atoms, 128 k-points) on 16 vCPUs (Intel Xeon), summing to 3.1 min.", "r²SCAN single point, 4 runs (12 atoms, 320 k-points, light settings): from 17 s to 78 s (spin-polarised) on 4 vCPUs (Intel Xeon), summing to 2.8 min.", "r²SCAN single point, 10 runs (spin-polarised): from 23 s (24 atoms, 160 k-points, light settings) to 95 s (24 atoms, 350 k-points) on 16 vCPUs (Intel Xeon), summing to 7.9 min.", "r²SCAN single point with band energies (12 atoms, 700 k-points, bands at 129 k-points, spin-polarised): 38 s on 16 vCPUs (Intel Xeon).", "r²SCAN single point with density of states (12 atoms, 144 k-points, 1,152-point k-mesh for the density of states, spin-polarised): 33 s on 16 vCPUs (Intel Xeon).", "r²SCAN+SOC single point with density of states (12 atoms, 144 k-points, 1,152-point k-mesh for the density of states): 51 s on 16 vCPUs (Intel Xeon).", "Together these used 3.8 vCPU-hours."]}}